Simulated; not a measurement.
{"formula": "Sb4PTe7", "space_group": "P-3m1", "property": "relaxed structure and formation energy", "method": {"name": "r²SCAN+rVV10", "program": "dft", "known_error": "On layered crystals in our tests, it missed measured formation enthalpies by 0.08 eV per atom and volumes by 1.9% on average. Its competing phases and elements may have used any of our builds. Put on one zero, their energies agreed within 0.13 meV per atom in nine of ten, but about one magnetic run in fifty ended in another state."}, "notes": ["A learned potential took the relaxation's first steps, and DFT finished it. No distortion of lower symmetry was looked for, except any that an order of spins or orbitals brings, so the crystal may be unstable against one.", "The values with spin–orbit coupling rest on a further run, with no atom moved. All the others leave it out.", "The hull is built from a list of measured and predicted phases of these elements, in the same method. Most of those were relaxed by a learned potential and then loosely by DFT, which in a few left the potential's cell as it was.", "The states at the Fermi level are averaged over about 0.1 eV.", "A label such as Sb1 counts that element's sites, in the structure's order.", "Our list of phases has no other structure of this formula, so none was compared."], "values": {"formation_energy_eV_per_atom": -0.017, "energy_above_hull_meV_per_atom": 90, "cohesive_energy_eV_per_atom": 2.7, "band_gap_eV": 0.0, "states_at_fermi_level_per_eV_per_atom": 0.34, "unenhanced_sommerfeld_coefficient_mJ_per_K2_per_mol_of_atoms": 0.81, "density_g_per_cm3": 6.3, "volume_Å3_per_atom": 30.98, "magnetic_order": "none", "formation_energy_with_spin_orbit_eV_per_atom": -0.011, "band_gap_with_spin_orbit_eV": 0.0, "states_at_fermi_level_with_spin_orbit_per_eV_per_atom": 0.33, "dimensions_of_bonding": 2, "is_polar": false, "nearest_neighbours_Å": {"P–Te": 2.89, "Sb–Te": 2.99}, "neighbours": {"Sb1 and Sb2": "6 Te at 2.99 to 3.17 Å [SbTe₆ octahedron, angles 86 to 92°]", "P": "6 Te at 2.89 Å", "Te1": "6 Sb at 3.17 Å", "Te2 and Te3": "3 Sb at 2.99 to 3.01 Å", "Te4": "3 P at 2.89 Å and 3 Sb at 3.14 Å"}, "lowest_mixture_of_other_formulas": [{"formula": "Sb2Te3", "space_group": "R-3m", "share_of_atoms": 0.833, "formation_energy_eV_per_atom": -0.128, "structure_is_from": "the Materials Project"}, {"formula": "P", "share_of_atoms": 0.083}, {"formula": "Te", "share_of_atoms": 0.083}], "energy_above_that_mixture_meV_per_atom": 90}, "structure": {"cell": {"a": 4.299, "c": 23.227}, "sites": [["Sb", "2d", "1/3", "2/3", 0.1465], ["Sb", "2d", "1/3", "2/3", 0.4154], ["P", "1a", 0, 0, 0], ["Te", "1b", 0, 0, 0.5], ["Te", "2c", 0, 0, 0.2185], ["Te", "2d", "1/3", "2/3", 0.6576], ["Te", "2d", "1/3", "2/3", 0.936]], "relaxed_in": "r²SCAN+rVV10", "before_relaxation": {"source": "a calculated one from the Alexandria database", "space_group": "P-3m1", "cell": {"a": 4.355, "c": 23.417}, "sites": [["Sb", "2d", "1/3", "2/3", 0.1465], ["Sb", "2d", "1/3", "2/3", 0.4157], ["P", "1a", 0, 0, 0], ["Te", "1b", 0, 0, 0.5], ["Te", "2c", 0, 0, 0.2176], ["Te", "2d", "1/3", "2/3", 0.6569], ["Te", "2d", "1/3", "2/3", 0.9373]]}}, "notes_on_the_results": {"notes": ["Through its 3 P, Te4 shares edges with 3 Te, and corners with 9 Te (Te–P–Te 96 to 180°). That count leaves out Sb.", "The strongest bonds, judged by their lengths, form layers, and the shortest contact between those is Te–Te at 3.80 Å.", "The formation energy is relative to rhombohedral Sb, black P (measured enthalpies usually start from red P or else from white P, which lies higher) and trigonal Te.", "No lower state came from starting with parallel or opposed spins."]}, "run_times": {"relaxation_and_ground_state": ["The learned potential PET-MAD, first guess at the structure, which DFT may not use (12 atoms): 13 s on 4 vCPUs (AMD EPYC).", "r²SCAN+rVV10 single point, 3 runs (12 atoms): from 17 s (144 k-points, light settings) to 34 s (27 k-points, spin-polarised) on 4 vCPUs (Intel Xeon), summing to 71 s.", "r²SCAN+rVV10 single point, 5 runs (spin-polarised, light settings): from 8 s (24 atoms, 64 k-points) to 30 s (24 atoms, 72 k-points) on 16 vCPUs, summing to 93 s.", "r²SCAN+rVV10 relaxation, 3 runs (12 atoms): from 9 s (144 k-points, 2 steps) to 15 s (144 k-points, 7 steps) on 16 vCPUs, summing to 35 s.", "r²SCAN+rVV10 single point with band energies (12 atoms, 162 k-points, bands at 99 k-points): 19 s on 16 vCPUs (Intel Xeon).", "r²SCAN+rVV10 single point with density of states (12 atoms, 98 k-points, 784-point k-mesh for the density of states): 19 s on 16 vCPUs (Intel Xeon).", "r²SCAN+rVV10+SOC single point with density of states (12 atoms, 98 k-points, 784-point k-mesh for the density of states): 98 s on 16 vCPUs (AMD EPYC).", "Together these used 76 vCPU-minutes."]}}